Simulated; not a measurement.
{"formula": "CaMg2CuAu4", "space_group": "R-3m", "property": "optical response and colour of a metal", "method": {"name": "r²SCAN", "program": "dft", "known_error": "In our tests on 21 metals, its reflectance near 633 nm missed the measured one by 4 percentage points in the median, but by 19 to 28 in copper, TiN and AuAl₂, and in an earlier test by 38 in VN."}, "notes": ["The spectrum is that of independent particles, without local fields or spin–orbit coupling. The free electrons' damping isn't calculated, but taken as 0.1 eV. The transitions between bands are smeared by 0.1 eV, and their lifetimes, which would smooth peaks and dips, are left out.", "A reflectance is a flat surface's at normal incidence, and the colour is that of its mirror reflection in daylight. They and ε are means over polarisations. The film is free-standing and has that mean ε, and the sunlight is AM1.5G. The sphere is far smaller than the wavelength, and a value for a range is a mean over photon energy.", "r²SCAN puts the filled d bands of Au too high, so any transitions from them begin too low, in a true metal by some tenths of an eV.", "The lowest plasmon is taken as the first energy at which ε₁ rises through zero with an ε₂ under 2, or under 5 if that zero is sharp."], "structure": {"cell": {"a": 4.537, "c": 25.484}, "sites": [["Ca", "3a", 0, 0, 0], ["Mg", "6c", 0, 0, 0.2383], ["Cu", "3b", 0, 0, 0.5], ["Au", "6c", 0, 0, 0.1296], ["Au", "6c", 0, 0, 0.3981]], "relaxed_in": "r²SCAN", "starting_structure": "a calculated one from the Alexandria database"}, "values": {"unscreened_plasma_energy_of_free_electrons_eV": 5.52, "least_unscreened_plasma_energy_over_polarisations_eV": 4.16, "polarisation_of_plasmon_and_onset": "across c", "lowest_plasmon_eV": null, "interband_onset_eV": null, "reflectance_percent": {"450 nm": 59, "550 nm": 71, "633 nm": 77, "650 nm": 77}, "permittivity_at_633_nm": {"ε1": -18, "ε2": 14}, "interband_ε2": {"0.5 eV": 67, "0.75 eV": 50, "1 eV": 55, "1.25 eV": 41, "1.5 eV": 23, "2 eV": 13, "3 eV": 8.0, "5 eV": 3.4}, "plasmonic_quality_−ε1/ε2_at_633_nm": 1.2, "colour_CIELAB": {"L*": 87, "a*": 2, "b*": 10, "C*": 10}, "sunlight_absorbed_by_an_opaque_piece_percent": 27, "daylight_through_a_10_nm_film_percent": 33, "width_of_hyperbolic_range_eV": 0.0, "absorption_of_a_small_sphere_in_water_um2_per_um3": {"400 to 700 nm": 21, "700 to 1350 nm": 3.0}, "mean_interband_ε2_from_800_to_2500_nm": 46}, "ground_state": {"method": "r²SCAN", "program": "dft", "energy_above_hull_meV_per_atom": 89, "magnetic_order": "none"}, "notes_on_the_results": {"notes": ["The free electrons' plasma energy is 5.52 eV (6.1 across c and 4.2 along c). The plasmon is given for light polarised across c, where the crystal conducts best. That polarisation's ε₁ first rises through zero at 8.10 eV, but with an ε₂ of 2.2 that is too damped to count as a plasmon. With such a loss a zero counts only if its width is under a fifth of its energy, and this one's width is more than that energy. That polarisation has no plasmon up to 22 eV.", "For light polarised across c, the ε₂ of the transitions between bands is already over 1 at 0.3 eV, the lowest energy that is looked at, so no onset is given.", "At 633 nm, depending on the polarisation, it reflects 78% across c and 76% along c, a contrast of 2 points.", "Between 0.5 and 5 eV, a small sphere of it in water absorbs with its most prominent peak at 4.28 eV, where its cross-section for each volume is 126 μm² per μm³ and ε is −2.6 + 3.2i. The sphere's plasmon needs ε₁ near −3.5 and a small ε₂.", "From 7.21 eV to 8 eV, the highest that is looked at, ε₁ is negative for one polarisation and positive for another. But to count as hyperbolic it has to be larger in size than ε₂ in both, and no such range is 0.05 eV wide. Within that stretch it comes nearest at 7.67 eV, where ε is −0.18 + 2.2i across c and 0.20 + 2.2i along c."]}, "run_times": {"this_property": ["r²SCAN single point with independent-particle optics (8 atoms, 400 k-points, 114 bands, k·p interpolation between the k-points): 58 s on 4 vCPUs (AMD EPYC)."]}}